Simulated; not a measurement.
{"formula": "Mg2Zn5Ga3", "space_group": "Ibam", "property": "optical response and colour of a metal", "method": {"name": "r²SCAN", "program": "dft", "known_error": "In our tests on 21 metals, its reflectance near 633 nm missed the measured one by 4 percentage points in the median, but by 19 to 28 in copper, TiN and AuAl₂, and in an earlier test by 38 in VN."}, "notes": ["The spectrum is that of independent particles, without local fields or spin–orbit coupling. The free electrons' damping isn't calculated, but taken as 0.1 eV. The transitions between bands are smeared by 0.1 eV, and their lifetimes, which would smooth peaks and dips, are left out.", "A reflectance is a flat surface's at normal incidence, and the colour is that of its mirror reflection in daylight. They and ε are means over polarisations. The film is free-standing and has that mean ε, and the sunlight is AM1.5G. The sphere is far smaller than the wavelength, and a value for a range is a mean over photon energy. The dip is the lowest clear local minimum from 390 to 750 nm, and its place is only rough.", "The lowest plasmon is taken as the first energy at which ε₁ rises through zero with an ε₂ under 2, or under 5 if that zero is sharp. The strongest peak of energy loss can lie far higher. Over 8 eV ε₁ often grazes zero, so the plasmon can be many eV wide, and another zero could have counted. Its energy hasn't been tested against measurement."], "structure": {"cell": {"a": 10.845, "b": 11.62, "c": 5.44}, "sites": [["Mg", "8j", 0.1258, 0.2434, 0], ["Zn", "4a", 0, 0, 0.25], ["Zn", "8f", 0.2512, 0, 0.25], ["Zn", "8j", 0.1241, 0.6465, 0], ["Ga", "4b", 0.5, 0, 0.25], ["Ga", "8j", 0.1272, 0.8544, 0]], "relaxed_in": "r²SCAN", "starting_structure": "a calculated one from the Alexandria database"}, "values": {"unscreened_plasma_energy_of_free_electrons_eV": 6.78, "least_unscreened_plasma_energy_over_polarisations_eV": 4.66, "polarisation_of_plasmon_and_onset": "along c", "lowest_plasmon_eV": 12.83, "interband_onset_eV": null, "reflectance_percent": {"450 nm": 68, "550 nm": 68, "633 nm": 70, "650 nm": 70}, "permittivity_at_633_nm": {"ε1": -12, "ε2": 35}, "dip_in_reflectance": {"wavelength_nm": 480, "reflectance_percent": 66}, "interband_ε2": {"0.5 eV": 54, "0.75 eV": 30, "1 eV": 23, "1.25 eV": 18, "1.5 eV": 30, "2 eV": 33, "3 eV": 19, "5 eV": 3.1}, "plasmonic_quality_−ε1/ε2_at_633_nm": 0.34, "colour_CIELAB": {"L*": 86, "a*": 1, "b*": 0, "C*": 1}, "sunlight_absorbed_by_an_opaque_piece_percent": 27, "daylight_through_a_10_nm_film_percent": 12, "width_of_hyperbolic_range_eV": 0.21, "absorption_of_a_small_sphere_in_water_um2_per_um3": {"400 to 700 nm": 9.4, "700 to 1350 nm": 2.9}, "mean_interband_ε2_from_800_to_2500_nm": 27}, "ground_state": {"method": "r²SCAN", "program": "dft", "energy_above_hull_meV_per_atom": 60, "magnetic_order": "none"}, "notes_on_the_results": {"notes": ["The free electrons' plasma energy is 6.78 eV (7.4 along a, 4.7 along b and 7.8 along c). The plasmon is given for light polarised along c, where the crystal conducts best. With the transitions between bands, the lowest plasmon lies at 12.83 eV, where that polarisation's ε₁ rises through zero and ε₂, with the free electrons' part, is 0.42.", "Up to 8 eV, the mean ε₂ of the transitions between bands has a local peak of 38 at 1.8 eV. For light polarised along c, the ε₂ of the transitions between bands is already over 1 at 0.3 eV, the lowest energy that is looked at, so no onset is given. A clear window, in which it stays under 1 just above the plasmon, is looked for only where the plasmon lies under 5 eV.", "At 633 nm, depending on the polarisation, it reflects 69% along a, 72% along b and 69% along c, a contrast of 3 points.", "The absorption of a small sphere of it in water has no strong, clear peak between 0.5 and 5 eV, but rises to 69 μm² per μm³ by 5 eV. The sphere's plasmon needs ε₁ near −3.5 and a small ε₂.", "From 1.23 eV to 1.44 eV the crystal is hyperbolic: ε₁ is negative for one polarisation and positive for another, and in both larger in size than ε₂. The loss matters least at 1.36 eV, where ε is −25 + 15i along a, 38 + 33i along b and −28 + 18i along c. Its lower end is set by the positive ε₁, and just beyond it ε is 26 + 27i along b. Its upper end is set by the positive ε₁, and just beyond it ε is 44 + 45i along b."]}, "run_times": {"this_property": ["r²SCAN single point with independent-particle optics (20 atoms, 180 k-points, 90-point k-mesh for the optics, 223 bands, k·p interpolation between the k-points): 2.1 min on 16 vCPUs (Intel Xeon)."]}}